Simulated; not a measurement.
{"material": "RuAl(110) on B-ended TiB₂(0001) (aluminium diboride structure)", "family": "metal films on borides", "design": {"metal": "RuAl(110)", "substrate": "TiB2(0001):B"}, "interface": "RuAl(110) on B-ended TiB₂(0001) (aluminium diboride structure)", "metal_structure": "caesium chloride", "model": "A clean film on a clean face, at 0 K. It is strained to a common cell with at least six of its atoms to a layer, and never to a smaller one or a multiple of that, even where the two lattices match, so it usually meets the face at many different sites. The work of adhesion is the work to part them, or twice the metal's surface energy if that is less. The contact angle follows from it by the Young–Dupré equation.", "method": "r²SCAN+rVV10 with PAW at 450 eV, in the DFT code. The learned potential PET-MAD searched for the face's reconstruction and the film's placing, and DFT relaxed the lowest that it found, with the ceramic's lower half held and the film's outer layers rigid. There is no dipole correction. Each material's crystal and surface energy, and an insulator's band edges, were calculated once beforehand, and aren't among this design's timed runs.", "check_against_measurements": {"summary": "The work of adhesion was compared with published wetting, mostly read at second hand (Samsonov 1973, Passerone 2006 and 2007, and others). Nearly all is of liquid drops, whose works were divided by 0.78, the median ratio of the liquids' measured tensions to the calculated surface energies. On 18 pairs, changes were 1.21 J/m² off, against 1.36 for predicting none. All 18 were calculated to wet fully, though 13 were measured at over 90°, perhaps on oxidised faces. Each value is then twice the metal's surface energy, whatever the substrate. With one disputed pair, Cu on TiB₂, the method is no better than predicting no change. The height is unchecked. Those pairs are all on TiB₂, ZrB₂ and HfB₂, so the other borides are unchecked, as are films of Sb, Bi and compounds.", "properties": {"work of adhesion": {"bar": "missed, with an error in a change of 1.21 J/m² where at most 0.45 was allowed, and 55% of signs right where 80% were needed", "least_change_taken_as_resolved": "1.3 J/m²"}}}, "known_limit": "The work to part is the strained film's, while the metal's surface energy is the unstrained one. The contact angle, the cap on the work of adhesion and any interface energy therefore mix the two, and may be biased where the strain changes the film's area by over 5%, as it does in this cell. The size of that bias wasn't calculated.", "warnings": ["The film is perfectly ordered, and none of its elements is let gather at a face. Its contact angle is only formal."], "work_of_adhesion_J_per_m2": 4.93, "work_to_part_J_per_m2": 4.93, "work_to_part_before_sides_relax_J_per_m2": 5.38, "work_to_part_by_PET_MAD_J_per_m2": 4.12, "given_back_as_sides_relax_J_per_m2": {"film": 0.25, "ceramic": 0.2}, "contact_angle_degrees": 34, "metal_surface_energy_J_per_m2": 2.7, "ceramic_surface_energy_mean_of_both_faces_J_per_m2": 4.68, "first_layer_above_highest_ceramic_atom_angstrom": 1.89, "first_layer_to_nearest_ceramic_atom": {"Al–Ti": {"least_angstrom": 3.65, "mean_angstrom": 3.76, "film_atoms": 6, "film_atoms_near_the_least": 6, "near_means_within_angstrom": 0.35}, "Al–B": {"least_angstrom": 2.19, "mean_angstrom": 2.25, "film_atoms": 6, "film_atoms_near_the_least": 6, "near_means_within_angstrom": 0.35}, "Ru–Ti": {"least_angstrom": 3.23, "mean_angstrom": 3.57, "film_atoms": 6, "film_atoms_near_the_least": 2, "near_means_within_angstrom": 0.35}, "Ru–B": {"least_angstrom": 2.08, "mean_angstrom": 2.13, "film_atoms": 6, "film_atoms_near_the_least": 6, "near_means_within_angstrom": 0.35}}, "in_the_top_angstrom_of_a_cell_of_the_bare_face": "2 B", "area_angstrom2": 79.1, "film_principal_strains": [0.0362, 0.0153], "angle_as_laid_between_film_shortest_in_plane_bond_and_face_shortest_repeat_degrees": 19.1, "k_mesh": [5, 2, 1], "crystals": ["RuAl is indexed in Pm-3m, with a = 2.977 Å, as DFT relaxed it. It started from the Crystallography Open Database's entry 1527371, which PET-MAD relaxed first."], "structure_relaxed_by_PET_MAD": {"cell_angstrom": [[0.0, 5.235, 0.0], [-15.113, 0.0, 0.0], [0.0, 0.0, 27.181]], "elements": ["Ti", "Ti", "Ti", "Ti", "Ti", "Ti", "Ti", "Ti", "Ti", "Ti", "B", "B", "B", "B", "B", "B", "B", "B", "B", "B", "B", "B", "B", "B", "B", "B", "B", "B", "B", "B", "Ti", "Ti", "Ti", "Ti", "Ti", "Ti", "Ti", "Ti", "Ti", "Ti", "B", "B", "B", "B", "B", "B", "B", "B", "B", "B", "B", "B", "B", "B", "B", "B", "B", "B", "B", "B", "Ti", "Ti", "Ti", "Ti", "Ti", "Ti", "Ti", "Ti", "Ti", "Ti", "B", "B", "B", "B", "B", "B", "B", "B", "B", "B", "B", "B", "B", "B", "B", "B", "B", "B", "B", "B", "Al", "Al", "Al", "Al", "Al", "Al", "Ru", "Ru", "Ru", "Ru", "Ru", "Ru", "Al", "Al", "Al", "Al", "Al", "Al", "Ru", "Ru", "Ru", "Ru", "Ru", "Ru", "Al", "Al", "Al", "Al", "Al", "Al", "Ru", "Ru", "Ru", "Ru", "Ru", "Ru", "Al", "Al", "Al", "Al", "Al", "Al", "Ru", "Ru", "Ru", "Ru", "Ru", "Ru"], "positions_angstrom": [[-12.09, 0.0, 5.5], [-13.601, 2.618, 5.5], [-9.067, 0.0, 5.5], [-10.579, 2.618, 5.5], [-6.045, 0.0, 5.5], [-7.556, 2.618, 5.5], [-3.022, 0.0, 5.5], [-4.534, 2.618, 5.5], [-15.112, 0.0, 5.5], [-1.511, 2.618, 5.5], [-12.09, 1.745, 7.03], [-13.601, 4.363, 7.03], [-9.068, 1.745, 7.03], [-10.579, 4.363, 7.03], [-6.045, 1.745, 7.03], [-7.556, 4.363, 7.03], [-3.022, 1.745, 7.03], [-4.534, 4.363, 7.03], [0.0, 1.745, 7.03], [-1.511, 4.363, 7.03], [-10.579, 0.873, 7.03], [-12.09, 3.49, 7.03], [-7.556, 0.873, 7.03], [-9.068, 3.49, 7.03], [-4.534, 0.873, 7.03], [-6.045, 3.49, 7.03], [-1.511, 0.873, 7.03], [-3.022, 3.49, 7.03], [-13.601, 0.873, 7.03], [0.0, 3.49, 7.03], [-12.09, 0.0, 8.648], [-13.601, 2.618, 8.648], [-9.068, 0.0, 8.648], [-10.579, 2.618, 8.648], [-6.045, 0.0, 8.648], [-7.556, 2.618, 8.648], [-3.022, 0.0, 8.648], [-4.534, 2.618, 8.648], [0.0, 0.0, 8.648], [-1.511, 2.618, 8.648], [-12.084, 1.756, 10.276], [-13.598, 4.374, 10.254], [-9.072, 1.738, 10.268], [-10.573, 4.366, 10.275], [-6.046, 1.73, 10.243], [-7.559, 4.352, 10.258], [-3.017, 1.74, 10.253], [-4.529, 4.354, 10.252], [-0.001, 1.757, 10.251], [-1.515, 4.365, 10.252], [-10.573, 0.878, 10.267], [-12.085, 3.499, 10.259], [-7.56, 0.86, 10.274], [-9.071, 3.486, 10.274], [-4.53, 0.86, 10.251], [-6.046, 3.478, 10.253], [-1.514, 0.878, 10.252], [-3.017, 3.488, 10.251], [-13.598, 0.887, 10.242], [-0.003, 3.499, 10.252], [-12.073, 0.024, 11.872], [-13.612, 2.669, 11.857], [-9.053, -0.016, 11.944], [-10.589, 2.632, 11.945], [-6.03, -0.053, 11.856], [-7.567, 2.593, 11.87], [-3.032, 0.004, 11.891], [-4.525, 2.593, 11.842], [-0.003, 0.025, 11.842], [-1.498, 2.614, 11.89], [-12.166, 1.78, 13.568], [-13.636, 4.475, 13.462], [-9.038, 1.709, 13.471], [-10.607, 4.396, 13.541], [-6.02, 1.69, 13.269], [-7.471, 4.278, 13.457], [-3.026, 1.762, 13.519], [-4.501, 4.297, 13.533], [0.033, 1.766, 13.503], [-1.521, 4.373, 13.361], [-10.602, 0.903, 13.47], [-12.173, 3.57, 13.461], [-7.474, 0.831, 13.558], [-9.038, 3.45, 13.54], [-4.562, 0.848, 13.506], [-6.007, 3.374, 13.463], [-1.502, 0.852, 13.516], [-3.003, 3.479, 13.37], [-13.621, 0.924, 13.271], [-0.028, 3.552, 13.535], [-13.576, 3.757, 15.547], [-11.202, 5.534, 15.577], [-16.157, 7.393, 15.498], [-21.177, 4.093, 15.547], [-18.597, 5.684, 15.498], [-23.557, 7.557, 15.576], [-13.628, 6.381, 15.359], [-10.968, 2.861, 15.141], [-16.109, 4.737, 15.385], [-21.131, 6.71, 15.358], [-18.651, 3.106, 15.388], [-23.798, 4.999, 15.129], [-14.868, 5.619, 17.552], [-12.324, 7.356, 17.505], [-17.379, 3.923, 17.498], [-22.435, 5.731, 17.503], [-19.892, 7.462, 17.553], [-24.937, 3.927, 17.512], [-12.344, 4.716, 17.511], [-24.936, 6.543, 17.442], [-14.852, 2.991, 17.507], [-19.908, 4.857, 17.508], [-17.38, 6.541, 17.514], [-22.418, 3.136, 17.508], [-13.6, 3.921, 19.576], [-11.081, 5.666, 19.576], [-16.119, 7.411, 19.576], [-21.156, 3.921, 19.576], [-18.638, 5.666, 19.576], [-23.675, 7.411, 19.576], [-13.6, 6.539, 19.576], [-11.081, 3.049, 19.576], [-16.119, 4.794, 19.576], [-21.156, 6.539, 19.576], [-18.638, 3.049, 19.576], [-23.675, 4.794, 19.576], [-14.859, 5.666, 21.681], [-12.341, 7.411, 21.681], [-17.378, 3.921, 21.681], [-22.416, 5.666, 21.681], [-19.897, 7.411, 21.681], [-24.935, 3.921, 21.681], [-12.341, 4.794, 21.681], [-24.934, 6.539, 21.681], [-14.859, 3.049, 21.681], [-19.897, 4.794, 21.681], [-17.378, 6.539, 21.681], [-22.416, 3.049, 21.681]]}, "structure_relaxed_by_DFT": {"cell_angstrom": [[0.0, 5.235, 0.0], [-15.113, 0.0, 0.0], [0.0, 0.0, 27.181]], "elements": ["Ti", "Ti", "Ti", "Ti", "Ti", "Ti", "Ti", "Ti", "Ti", "Ti", "B", "B", "B", "B", "B", "B", "B", "B", "B", "B", "B", "B", "B", "B", "B", "B", "B", "B", "B", "B", "Ti", "Ti", "Ti", "Ti", "Ti", "Ti", "Ti", "Ti", "Ti", "Ti", "B", "B", "B", "B", "B", "B", "B", "B", "B", "B", "B", "B", "B", "B", "B", "B", "B", "B", "B", "B", "Ti", "Ti", "Ti", "Ti", "Ti", "Ti", "Ti", "Ti", "Ti", "Ti", "B", "B", "B", "B", "B", "B", "B", "B", "B", "B", "B", "B", "B", "B", "B", "B", "B", "B", "B", "B", "Al", "Al", "Al", "Al", "Al", "Al", "Ru", "Ru", "Ru", "Ru", "Ru", "Ru", "Al", "Al", "Al", "Al", "Al", "Al", "Ru", "Ru", "Ru", "Ru", "Ru", "Ru", "Al", "Al", "Al", "Al", "Al", "Al", "Ru", "Ru", "Ru", "Ru", "Ru", "Ru", "Al", "Al", "Al", "Al", "Al", "Al", "Ru", "Ru", "Ru", "Ru", "Ru", "Ru"], "positions_angstrom": [[-12.09, 0.0, 5.5], [-13.601, 2.618, 5.5], [-9.067, 0.0, 5.5], [-10.579, 2.618, 5.5], [-6.045, 0.0, 5.5], [-7.556, 2.618, 5.5], [-3.022, 0.0, 5.5], [-4.534, 2.618, 5.5], [-15.112, 0.0, 5.5], [-1.511, 2.618, 5.5], [-12.09, 1.745, 7.03], [-13.601, 4.363, 7.03], [-9.068, 1.745, 7.03], [-10.579, 4.363, 7.03], [-6.045, 1.745, 7.03], [-7.556, 4.363, 7.03], [-3.022, 1.745, 7.03], [-4.534, 4.363, 7.03], [0.0, 1.745, 7.03], [-1.511, 4.363, 7.03], [-10.579, 0.873, 7.03], [-12.09, 3.49, 7.03], [-7.556, 0.873, 7.03], [-9.068, 3.49, 7.03], [-4.534, 0.873, 7.03], [-6.045, 3.49, 7.03], [-1.511, 0.873, 7.03], [-3.022, 3.49, 7.03], [-13.601, 0.873, 7.03], [0.0, 3.49, 7.03], [-12.09, 0.0, 8.648], [-13.601, 2.618, 8.648], [-9.068, 0.0, 8.648], [-10.579, 2.618, 8.648], [-6.045, 0.0, 8.648], [-7.556, 2.618, 8.648], [-3.022, 0.0, 8.648], [-4.534, 2.618, 8.648], [0.0, 0.0, 8.648], [-1.511, 2.618, 8.648], [-12.084, 1.753, 10.257], [-13.596, 4.372, 10.255], [-9.073, 1.74, 10.266], [-10.577, 4.367, 10.268], [-6.048, 1.735, 10.251], [-7.563, 4.355, 10.254], [-3.021, 1.743, 10.244], [-4.535, 4.355, 10.246], [0.002, 1.751, 10.249], [-1.512, 4.365, 10.25], [-10.574, 0.876, 10.266], [-12.084, 3.496, 10.255], [-7.562, 0.863, 10.257], [-9.07, 3.484, 10.268], [-4.536, 0.866, 10.249], [-6.051, 3.48, 10.255], [-1.513, 0.874, 10.244], [-3.022, 3.487, 10.249], [-13.598, 0.881, 10.252], [0.001, 3.497, 10.247], [-12.077, 0.024, 11.862], [-13.605, 2.653, 11.854], [-9.06, -0.018, 11.921], [-10.586, 2.633, 11.92], [-6.041, -0.037, 11.853], [-7.569, 2.592, 11.862], [-3.032, 0.01, 11.856], [-4.522, 2.6, 11.835], [-0.013, 0.016, 11.836], [-1.502, 2.606, 11.857], [-12.148, 1.78, 13.505], [-13.646, 4.451, 13.434], [-9.05, 1.716, 13.438], [-10.602, 4.388, 13.504], [-6.025, 1.7, 13.288], [-7.483, 4.297, 13.431], [-3.02, 1.755, 13.474], [-4.503, 4.326, 13.498], [0.011, 1.755, 13.487], [-1.532, 4.366, 13.355], [-10.595, 0.898, 13.436], [-12.164, 3.553, 13.431], [-7.498, 0.836, 13.502], [-9.045, 3.462, 13.504], [-4.545, 0.859, 13.486], [-6.001, 3.399, 13.438], [-1.515, 0.861, 13.474], [-3.004, 3.484, 13.349], [-13.621, 0.915, 13.289], [-0.031, 3.525, 13.498], [-13.54, 3.755, 15.51], [-11.198, 5.555, 15.554], [-16.187, 7.44, 15.458], [-21.221, 4.102, 15.51], [-18.575, 5.65, 15.458], [-23.566, 7.538, 15.555], [-13.643, 6.397, 15.358], [-10.963, 2.874, 15.127], [-16.07, 4.773, 15.345], [-21.118, 6.696, 15.358], [-18.689, 3.083, 15.342], [-23.805, 4.988, 15.119], [-14.872, 5.631, 17.51], [-12.311, 7.362, 17.463], [-17.381, 3.928, 17.423], [-22.451, 5.729, 17.462], [-19.889, 7.46, 17.509], [-24.938, 3.928, 17.476], [-12.349, 4.728, 17.477], [-24.937, 6.545, 17.432], [-14.843, 3.006, 17.458], [-19.919, 4.85, 17.457], [-17.381, 6.545, 17.468], [-22.413, 3.127, 17.477], [-13.602, 3.927, 19.523], [-11.083, 5.672, 19.523], [-16.121, 7.417, 19.523], [-21.158, 3.927, 19.523], [-18.64, 5.672, 19.523], [-23.677, 7.417, 19.523], [-13.602, 6.544, 19.523], [-11.083, 3.054, 19.523], [-16.121, 4.799, 19.523], [-21.158, 6.544, 19.523], [-18.64, 3.054, 19.523], [-23.677, 4.799, 19.523], [-14.862, 5.672, 21.628], [-12.343, 7.417, 21.628], [-17.38, 3.927, 21.628], [-22.418, 5.672, 21.628], [-19.899, 7.417, 21.628], [-24.937, 3.927, 21.628], [-12.343, 4.799, 21.628], [-24.937, 6.544, 21.628], [-14.862, 3.054, 21.628], [-19.899, 4.799, 21.628], [-17.38, 6.544, 21.628], [-22.418, 3.054, 21.628]]}, "run_times": ["search of a film's placings with PET-MAD (138 atoms): 109 s on 16 vCPUs (AMD EPYC).", "r²SCAN+rVV10 relaxation of a slab, 5 runs (48 to 138 atoms): 50 to 367 s each on 16 vCPUs (AMD EPYC, Intel Xeon)."]}